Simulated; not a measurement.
{"formula": "Y6Sn2BiSe3", "space_group": "C2/m", "property": "relaxed structure and formation energy", "method": {"name": "r²SCAN+rVV10", "program": "dft"}, "notes": ["A learned potential took the relaxation's first steps, and DFT finished it. No distortion of lower symmetry was looked for, except any that an order of spins or orbitals brings, so the crystal may be unstable against one.", "The values with spin–orbit coupling rest on a further run, with no atom moved. All the others leave it out.", "The hull is built from a list of measured and predicted phases of these elements, in the same method. Most of those were relaxed by a learned potential and then loosely by DFT, which in a few left the potential's cell as it was.", "In our tests the cohesive energies of 22 transition metals missed by 0.4 eV per atom on average, and a compound carries its elements' errors in proportion.", "Without spin–orbit coupling, which lowers free atoms of Tl, Pb, Bi and Po, the cohesive energy is too high.", "The states at the Fermi level are averaged over about 0.1 eV.", "A label such as Y1 counts that element's sites, in the structure's order.", "Our list of phases has no other structure of this formula, so none was compared."], "values": {"formation_energy_eV_per_atom": -1.515, "energy_above_hull_meV_per_atom": 32, "cohesive_energy_eV_per_atom": 5.15, "band_gap_eV": 0.0, "states_at_fermi_level_per_eV_per_atom": 0.22, "unenhanced_sommerfeld_coefficient_mJ_per_K2_per_mol_of_atoms": 0.52, "density_g_per_cm3": 6.2, "volume_Å3_per_atom": 27.16, "magnetic_order": "none", "formation_energy_with_spin_orbit_eV_per_atom": -1.513, "band_gap_with_spin_orbit_eV": 0.0, "states_at_fermi_level_with_spin_orbit_per_eV_per_atom": 0.22, "dimensions_of_bonding": 3, "is_polar": false, "nearest_neighbours_Å": {"Y–Se": 2.95, "Y–Sn": 2.99, "Y–Bi": 3.06}, "neighbours": {"Y1": "3 Se at 3.00 Å and 3 Sn (1 at 3.01 and 2 at 3.02 Å)", "Y2": "3 Se (1 at 2.97 and 2 at 3.00 Å), 2 Sn at 3.01 Å and 1 Bi at 3.08 Å", "Y3": "3 Se (2 at 2.95 and 1 at 3.00 Å), 1 Sn at 2.99 Å and 2 Bi at 3.06 Å", "Sn": "6 Y (1 at 2.99, 3 at 3.01 and 2 at 3.02 Å) [octahedron]", "Bi": "6 Y (4 at 3.06 and 2 at 3.08 Å) [octahedron]", "Se1": "6 Y (4 at 2.95 and 2 at 3.00 Å) [SeY₆ octahedron]", "Se2": "6 Y (1 at 2.97 and 5 at 3.00 Å) [SeY₆ octahedron]"}, "lowest_mixture_of_other_formulas": [{"formula": "Y3SnSe2", "space_group": "C2/c", "share_of_atoms": 0.722, "formation_energy_eV_per_atom": -1.709, "structure_is_from": "Alexandria"}, {"formula": "YBi", "space_group": "Fm-3m", "share_of_atoms": 0.167, "formation_energy_eV_per_atom": -1.141, "structure_is_from": "the Materials Project"}, {"formula": "Y5Sn3Se", "space_group": "P6_3/mcm", "share_of_atoms": 0.083, "formation_energy_eV_per_atom": -1.234, "structure_is_by_analogy": true}, {"formula": "YSn2", "space_group": "Cmcm", "share_of_atoms": 0.028, "formation_energy_eV_per_atom": -0.69, "structure_is_from": "the Materials Project"}], "energy_above_that_mixture_meV_per_atom": 32}, "structure": {"cell": {"a": 18.509, "b": 4.254, "c": 8.491, "beta": 102.83}, "sites": [["Y", "4i", 0.1662, 0, 0.5858], ["Y", "4i", 0.1705, 0, 0.085], ["Y", "4i", 0.4991, 0, 0.7401], ["Sn", "4i", 0.3333, 0, 0.6665], ["Bi", "2a", 0, 0, 0], ["Se", "2c", 0, 0, 0.5], ["Se", "4i", 0.335, 0, 0.1661]], "relaxed_in": "r²SCAN+rVV10", "before_relaxation": {"source": "a calculated one from the Alexandria database", "space_group": "C2/m", "cell": {"a": 18.609, "b": 4.274, "c": 8.553, "beta": 103.03}, "sites": [["Y", "4i", 0.1656, 0, 0.5868], ["Y", "4i", 0.1709, 0, 0.0843], ["Y", "4i", 0.4995, 0, 0.7388], ["Sn", "4i", 0.333, 0, 0.666], ["Bi", "2a", 0, 0, 0], ["Se", "2c", 0, 0, 0.5], ["Se", "4i", 0.3349, 0, 0.1661]]}}, "notes_on_the_results": {"notes": ["Through its 3 Se, each Y shares edges with 3 Y, and corners with 9 Y (Y–Se–Y 90 to 180°). That count leaves out Sn and Bi.", "The formation energy is relative to hcp Y (ferromagnetic in r²SCAN+rVV10, unlike the real metal; the moments lower that metal by about 40 meV per Y atom), grey Sn, rhombohedral Bi and trigonal Se.", "No lower state came from starting with parallel spins."], "on_the_method": {"known_error": "On compounds with a large volume per atom in our tests, it missed measured formation enthalpies by 0.06 eV per atom and volumes by 1.7% on average. Its competing phases and elements may have used any of our builds. Put on one zero, their energies agreed within 0.13 meV per atom in nine of ten, but about one magnetic run in fifty ended in another state."}}, "run_times": {"relaxation_and_ground_state": ["The learned potential PET-MAD, first guess at the structure, which DFT may not use (12 atoms): 9 s on 4 vCPUs (AMD EPYC).", "r²SCAN+rVV10 single point (12 atoms, 36 k-points, spin-polarised): 23 s on 4 vCPUs (AMD EPYC).", "r²SCAN+rVV10 single point, 4 runs (12 atoms): from 9 s (120 k-points, light settings) to 15 s (288 k-points) on 16 vCPUs (AMD EPYC), summing to 47 s.", "r²SCAN+rVV10 relaxation (12 atoms, 135 k-points, 5 steps): 14 s on 16 vCPUs (AMD EPYC).", "r²SCAN+rVV10 single point with band energies (12 atoms, 162 k-points, bands at 225 k-points): 18 s on 16 vCPUs (AMD EPYC).", "r²SCAN+rVV10 single point with density of states (12 atoms, 80 k-points, 640-point k-mesh for the density of states): 16 s on 16 vCPUs (AMD EPYC).", "r²SCAN+rVV10+SOC single point with density of states (12 atoms, 80 k-points, 640-point k-mesh for the density of states): 58 s on 16 vCPUs (AMD EPYC).", "Together these used 43 vCPU-minutes."]}}